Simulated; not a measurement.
{"formula": "WS2", "space_group": "P6_3/mmc", "property": "point defect", "of": {"defect": "Mo on W's site"}, "method": {"name": "r²SCAN+rVV10 supercell at one k-point, searched from several starting structures in PBEsol, corrected for its size, and set against HSE06's band edges, with the energies of the states that are stable or nearly so from a larger supercell of 114 atoms", "program": "VASP 6.6.1, with our DFT code for the band edges and the permittivity, and pydefect 0.10.1 for the correction", "known_error": "This sort of defect wasn't checked systematically, but donors' levels deeper than 0.1 eV were 0.4 eV from measured ones on average, and anion vacancies' 0.6 eV; formation energies were 0.5 eV off for Schottky and Frenkel pairs, nearly all in halides, and a like calculation of neutral oxygen vacancies was 0.8 eV off; those tests had no larger supercell."}, "notes": ["Charges from +2 to −2 were calculated, in a supercell of 54 atoms whose images lie 9.5 Å apart. There, at one mean-value k-point, away from Γ, VASP relaxed 17 defect structures with PBEsol, and then, with r²SCAN+rVV10, the best at each charge that the defect held. A relaxation stops, often at its first step in the second functional, once it is predicted to gain under 4 meV more in the first or 8 meV in the second, and that gain is counted. One that runs out of steps may have up to 50 meV left. The size correction (after Kumagai and Oba) uses a static permittivity of 5.4 to 13.3 by axis.", "Where Mo has a partly filled d or f shell, its levels are less sure, since r²SCAN misplaces such a shell.", "Only the nearest neighbours are listed, so longer bonds may be left out.", "The remaining notes are on the crystal's structure and ground state.", "The gap in r²SCAN+rVV10 is typically 20 to 30% too narrow, by our tests."], "structure": {"cell": {"a": 3.17, "c": 12.492}, "sites": [["W", "2c", "1/3", "2/3", 0.25], ["S", "4f", "1/3", "2/3", 0.6249]], "relaxed_in": "r²SCAN+rVV10", "starting_structure": "a measured one from the Crystallography Open Database"}, "values": {"host_band_gap_eV": 1.58, "stable_charges": [0], "transition_levels": [], "formation_energy_with_fermi_level_at_valence_band_top_eV": {"0": -0.05}, "formation_energy_with_fermi_level_in_mid_gap_eV": -0.05, "growth_for_these_energies": {"favours_the_defect": "most", "chemical_potentials_from_elements_at_0_K_eV": {"Mo": -0.23, "W": 0.0}, "in_equilibrium_with": ["solid MoS₂ from the Materials Project"]}}, "ground_state": {"method": "r²SCAN+rVV10", "program": "our DFT code", "energy_above_hull_meV_per_atom": 0, "magnetic_order": "none"}, "notes_on_the_results": {"notes": ["Aligned by the mean electrostatic potential, HSE06's valence-band top lies 0.23 eV below r²SCAN+rVV10's, and its conduction-band bottom 0.20 eV above r²SCAN+rVV10's, whose gap is 1.15 eV with the supercell's settings. These values leave out spin–orbit coupling, which narrows the ground state's gap by 0.05 eV. Unless it is said below, a deep level stays put while those edges move, so its depth changes by that edge's shift.", "With r²SCAN+rVV10, VASP also relaxed the states that are stable or nearly so in a larger supercell, of 114 atoms whose images lie 13.8 Å apart, and corrected them likewise. That changed their energies by +0.01 eV at 0. The results include those changes, while the structures and any other state's energy are the first cell's. Counting from the valence-band top, the first cell alone gave no level in the gap.", "The defect is neutral at every Fermi level, with no level in the gap.", "At a charge of 0, it has 6 S at 2.40 Å, where W had 6 S at 2.41 Å.", "When neutral it costs about nothing, so it mixes freely with the host."]}, "run_times": {"this_property": ["Our DFT code, r²SCAN single point, 2 runs (6 atoms): 5 s (98 k-points) and 5 s (432 k-points) on 4 vCPUs (AMD EPYC).", "Our DFT code, r²SCAN single point with band energies, 4 runs (6 atoms): from 4 s (98 k-points, bands at 7 k-points) to 5 s (98 k-points, bands at 21 k-points) on 4 vCPUs (AMD EPYC), summing to 18 s.", "Our DFT code, HSE06 single point with band energies (6 atoms, 243 k-points, bands at 4 k-points): 33 s on 16 vCPUs (AMD EPYC).", "Our DFT code, r²SCAN DFPT Γ-point phonons, permittivity and Born charges with their ground state (6 atoms, 243 k-points, 243-point k-mesh for the density and further k-points of its own for the field's response): 18 s on 16 vCPUs (AMD EPYC).", "pydefect, finite-size charge corrections, 11 runs: 2 to 3 s each on 4 vCPUs (AMD EPYC), summing to 25 s.", "Its runs, timed or not, include those on the perfect crystal, and any on an element, but not those behind its hull of competing phases."]}}